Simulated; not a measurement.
{"formula": "Rh4GeSi3", "space_group": "Pm", "property": "orbital make-up of the electronic states", "method": {"name": "r²SCAN, with Löwdin's projections of the states", "program": "our DFT code", "known_error": "In our tests on 61 crystals, our DFT code and VASP agreed within 0.05 eV on a centre and 1 point on a share nine times in ten, but another choice of orbitals often changes a share by 10 to 60% of itself, and typically moves a centre by 0.1 eV, or by 0.3 for an early metal's d and 0.7 for a metal's p."}, "notes": ["Our DFT code projects the states on free atoms' orbitals, made orthogonal by Löwdin's method, and our own script averages over energy, so counts and shares are approximate.", "A shell's centre is the mean energy of the middle 80% of its filled states, over all its element's atoms, and its marks are the means around their 10% and 90% points. Its count includes its share of the bonds, so a formally empty shell has one too.", "Energies are from the Fermi level, and states are counted down to −12 eV, or −17 for Ge 4s, Ge 4p and Si 3p. A shell may have gaps between its marks, so its centre is a mean and needn't be a level. Weight in a distant band can pull a mark far out, and the centre too.", "Densities of states are of both spins, and are converged to about 5%, except beside narrow peaks and in dips. Those at the Fermi level are averaged over about 0.1 eV, so beside a steep edge they take in its tail.", "The rest of the states lies in shells that aren't named, such as most elements' outer s, or in no orbital, as between the atoms. Most metals' empty p shells aren't projected on, so their neighbours' counts and shares take in part of that weight."], "structure": {"cell": {"a": 5.579, "b": 3.13, "c": 6.413, "beta": 90.17}, "sites": [["Rh", "1a", 0, 0, 0], ["Rh", "1a", 0.4952, 0, 0.0907], ["Rh", "1b", 0.0054, 0.5, 0.6048], ["Rh", "1b", 0.4975, 0.5, 0.5058], ["Ge", "1a", 0.8157, 0, 0.357], ["Si", "1a", 0.315, 0, 0.741], ["Si", "1b", 0.1889, 0.5, 0.2399], ["Si", "1b", 0.6855, 0.5, 0.8569]], "relaxed_in": "r²SCAN", "starting_structure": "a calculated one from the Open Quantum Materials Database"}, "values": {"filled_shells": {"Rh 4d": {"electrons_per_atom": 8.4, "centre_eV": -3.2, "lower_mark_eV": -5.8, "upper_mark_eV": -1.2}, "Ge 4s": {"electrons_per_atom": 1.4, "centre_eV": -9.29, "lower_mark_eV": -11.7, "upper_mark_eV": -3.6}, "Ge 4p": {"electrons_per_atom": 2.6, "centre_eV": -4.18, "lower_mark_eV": -8.1, "upper_mark_eV": -1.1}, "Si 3p": {"electrons_per_atom": 2.6, "centre_eV": -4.23, "lower_mark_eV": -8.0, "upper_mark_eV": -1.1}}, "states_at_the_fermi_level_per_eV_per_atom": 0.32, "mean_states_per_eV_per_atom_in_ranges_from_the_fermi_level": {"−1.5 to 0 eV": 0.56, "−0.3 to 0 eV": 0.42, "0 to 0.3 eV": 0.26, "0 to 1.5 eV": 0.26}, "shares_at_the_fermi_level_percent": {"Rh 4d": 67, "Si 3p": 17, "Ge 4p": 6, "Ge 4s": 1, "the rest": 9}, "states_at_the_fermi_level_per_eV_per_atom_of_its_element": {"Rh 4d": 0.43, "Ge 4s": 0.034, "Ge 4p": 0.16, "Si 3p": 0.14}}, "ground_state": {"method": "r²SCAN", "program": "our DFT code", "energy_above_hull_meV_per_atom": 10, "magnetic_order": "none"}, "notes_on_the_results": {"notes": ["Within 1.5 eV of the Fermi level the density of states, per eV and atom and averaged over about 0.1 eV, is highest (1.11) at the lower end of that range. Within 1.5 eV of the Fermi level it is lowest (0.24) at +0.45 eV."]}, "run_times": {"this_property": ["Our DFT code, r²SCAN single point with density of states (8 atoms, 462 k-points, 2,520-point k-mesh for the density of states): 41 s on 16 vCPUs (AMD EPYC)."]}}